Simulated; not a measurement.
{"formula": "HfTiO4", "space_group": "Cmmm", "property": "infrared spectrum", "method": {"name": "r²SCAN, from the harmonic vibrations at Γ and the Born charges", "program": "dft", "known_error": "In our tests of r²SCAN on 200 measured infrared and Raman lines of 41 crystals, half of the frequencies were within 1.6% and nine in ten within 7%, soft ones worst, but no intensity was compared with a measurement."}, "notes": ["By symmetry, the optical modes are 2Ag + 2B1g + B2g + B3g, seen in Raman spectra alone; and 3B1u + 3B2u + 3B3u, seen in infrared spectra alone.", "Only a few kinds of bond are examined in naming a mode's motion, so it may also stretch others.", "The lines are at their harmonic, transverse frequencies, and a negative one is imaginary. Stability away from Γ wasn't calculated. Intensities are areas, averaged over directions and for a mole of the formula as it's written. A relative one has the largest as 100, and is null where symmetry forbids the line. Brackets give the direction of the field that is absorbed. Only the main shares of the kinetic energy are given.", "The values leave out spin–orbit coupling.", "The remaining notes are on the crystal's structure and ground state.", "The gap in r²SCAN is typically 20 to 30% too narrow, by our tests."], "caution": "Some of these results are doubtful; see the notes after them.", "values": {"infrared_active_lines": 9, "strongest_line_cm-1": null, "as_calculated_for_the_unstable_structure": {"strongest_line_cm-1": null, "its_intensity_km_per_mol": null, "total_intensity_km_per_mol": 11151, "highest_polar_longitudinal_frequency_cm-1": 799, "lines": [{"frequency_cm-1": -173, "symmetry": "B1u (∥ c)", "relative_intensity": 100, "raman_active": false, "kinetic_energy": "Ti 72%, O 25%", "motion": "stretches Ti–O"}, {"frequency_cm-1": 133, "symmetry": "B1g", "relative_intensity": null, "raman_active": true, "kinetic_energy": "O 100%"}, {"frequency_cm-1": 170, "symmetry": "B2u (∥ b)", "relative_intensity": 53, "raman_active": false, "kinetic_energy": "O 75%, Hf 25%"}, {"frequency_cm-1": 181, "symmetry": "B1u (∥ c)", "relative_intensity": 41, "raman_active": false, "kinetic_energy": "O 56%, Hf 33%"}, {"frequency_cm-1": 194, "symmetry": "B3u (∥ a)", "relative_intensity": 84, "raman_active": false, "kinetic_energy": "O 79%, Hf 18%"}, {"frequency_cm-1": 323, "symmetry": "B3u (∥ a)", "relative_intensity": 40, "raman_active": false, "kinetic_energy": "Ti 73%, Hf 16%", "motion": "stretches Ti–O"}, {"frequency_cm-1": 333, "symmetry": "B2u (∥ b)", "relative_intensity": 0, "raman_active": false, "kinetic_energy": "Ti 65%, O 22%"}, {"frequency_cm-1": 387, "symmetry": "B3g", "relative_intensity": null, "raman_active": true, "kinetic_energy": "O 100%", "motion": "stretches Ti–O"}, {"frequency_cm-1": 417, "symmetry": "B1g", "relative_intensity": null, "raman_active": true, "kinetic_energy": "O 100%"}, {"frequency_cm-1": 433, "symmetry": "B1u (∥ c)", "relative_intensity": 10, "raman_active": false, "kinetic_energy": "O 96%", "motion": "stretches Hf–O"}, {"frequency_cm-1": 437, "symmetry": "B2u (∥ b)", "relative_intensity": 49, "raman_active": false, "kinetic_energy": "O 81%, Ti 19%", "motion": "stretches Ti–O and Hf–O"}, {"frequency_cm-1": 470, "symmetry": "B3u (∥ a)", "relative_intensity": 26, "raman_active": false, "kinetic_energy": "O 88%", "motion": "stretches Hf–O"}, {"frequency_cm-1": 524, "symmetry": "B2g", "relative_intensity": null, "raman_active": true, "kinetic_energy": "O 100%", "motion": "stretches Hf–O"}, {"frequency_cm-1": 614, "symmetry": "Ag", "relative_intensity": null, "raman_active": true, "kinetic_energy": "O 100%", "motion": "stretches Hf–O and Ti–O"}, {"frequency_cm-1": 809, "symmetry": "Ag", "relative_intensity": null, "raman_active": true, "kinetic_energy": "O 100%", "motion": "stretches Hf–O and Ti–O"}]}}, "structure": {"cell": {"a": 6.633, "b": 6.692, "c": 3.101}, "sites": [["Hf", "2a", 0, 0, 0], ["Ti", "2c", 0.5, 0, 0.5], ["O", "4h", 0.205, 0, 0.5], ["O", "4i", 0, 0.3129, 0]], "relaxed_in": "r²SCAN", "starting_structure": "a calculated one from the Alexandria database"}, "ground_state": {"method": "r²SCAN", "program": "dft", "energy_above_hull_meV_per_atom": 61, "magnetic_order": "none"}, "notes_on_the_results": {"notes": ["The mode at 173i cm⁻¹ would give the strongest line if its frequency were real. The second strongest line, at 194 cm⁻¹, is 84% as strong as the strongest, so a small error could make them change places. No line or strength counts as a value, since the structure is unstable.", "The Born charges, as means over directions and each element's atoms, are 6.00 for Hf, 6.21 for Ti and −3.05 for O. A line's dipole needn't follow from the mean Born charges, since their principal values run from 4.37 to 7.56 for Ti and from −4.82 to −1.31 for O.", "An imaginary frequency means that in r²SCAN the crystal would distort along that vibration. Moving the atoms along the vibration at 173i cm⁻¹ would lower the space group to Cmm2.", "The remaining notes are on the crystal's structure and ground state.", "Another structure of this formula, one from the Materials Project in space group P1, lies 32 meV per atom below the crystal."]}, "run_times": {"this_property": ["r²SCAN DFPT Γ-point phonons, permittivity and Born charges with their ground state (6 atoms, 192 k-points, further k-points of its own for the field's response): 16 s on 16 vCPUs (AMD EPYC)."]}}